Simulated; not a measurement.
{"formula": "C10H13NO5", "space_group": "P-1", "property": "band gap", "method": {"name": "HSE06, without phonons or spin–orbit coupling, but for the values that name the coupling", "program": "dft", "known_error": "In our tests on crystals of molecules or rare-gas atoms, HSE06's gap was 2 to 4.6 eV narrower than our G₀W₀'s and 3.8 narrower than one measured band gap, though 0.3 above one edge of absorption."}, "notes": ["Coordinates of k are in the reciprocal axes of the conventional cell."], "values": {"band_gap_eV": 5.45, "gap_type": "indirect", "valence_top_at": "zone-boundary point k = (0.5, 0, −0.5)", "conduction_bottom_at": "zone-boundary point k = (0, 0, 0.5)", "least_direct_gap_eV": 5.54, "least_direct_gap_at": "zone-boundary point k = (0.5, 0, −0.5)", "band_gap_with_spin_orbit_eV": 5.45}, "structure": {"cell": {"a": 5.945, "b": 7.52, "c": 12.093, "alpha": 90.93, "beta": 102.31, "gamma": 108.78}, "sites": [["C", "2i", -0.0151, 0.2741, 0.0672], ["C", "2i", 0.1137, 0.7785, 0.1668], ["C", "2i", 0.1268, 0.2896, 0.8941], ["C", "2i", 0.1753, 0.3162, 0.012], ["C", "2i", 0.1931, 0.8905, 0.6145], ["C", "2i", 0.214, 0.7024, 0.5855], ["C", "2i", 0.2554, 0.7963, -0.0045], ["C", "2i", 0.3066, 0.8231, 0.1133], ["C", "2i", 0.3953, 0.658, 0.6817], ["C", "2i", 0.434, 0.4748, 0.6484], ["H", "2i", 0.0109, 0.765, 0.3207], ["H", "2i", 0.0221, 0.2941, 0.1589], ["H", "2i", 0.0345, 0.5963, 0.5762], ["H", "2i", 0.2757, 0.7019, 0.5069], ["H", "2i", 0.2681, 0.9441, 0.3179], ["H", "2i", 0.2736, 0.3199, 0.8498], ["H", "2i", 0.2676, 0.7162, 0.3238], ["H", "2i", 0.269, 0.1466, 0.5775], ["H", "2i", 0.2538, 0.2378, 0.3063], ["H", "2i", 0.3629, 0.3702, 0.0606], ["H", "2i", 0.4043, 0.8318, 0.9524], ["H", "2i", 0.3175, 0.6374, 0.7572], ["H", "2i", 0.4934, 0.8806, 0.1631], ["O", "2i", 0.1059, 0.9192, 0.6933], ["O", "2i", 0.2451, 0.3294, 0.6218], ["O", "2i", 0.2823, 0.0217, 0.5495], ["O", "2i", 0.3527, 0.5184, 0.3502], ["O", "2i", 0.3812, 0.1913, 0.2917], ["N", "2i", 0.1691, 0.8039, 0.2905]], "relaxed_in": "r²SCAN+rVV10", "starting_structure": "a measured one from the Crystallography Open Database"}, "ground_state": {"method": "r²SCAN+rVV10", "program": "dft", "energy_above_hull_meV_per_atom": 152, "band_gap_eV": 4.66, "magnetic_order": "none"}, "notes_on_the_results": {"notes": ["Spin–orbit coupling doesn't change the gap in r²SCAN on this structure, and so is taken not to change HSE06's.", "The remaining notes are on the crystal's structure and ground state.", "Its volume ends 7% smaller than in the measured structure from which it began. The calculation leaves out thermal and zero-point expansion."]}, "run_times": {"this_property": ["HSE06 single point with band energies (58 atoms, 12 k-points, bands at 7 k-points): 37 s on 16 vCPUs (Intel Xeon).", "r²SCAN single point, 2 runs (58 atoms): 9 s (24 k-points) and 23 s (100 k-points) on 16 vCPUs (Intel Xeon).", "r²SCAN single point with band energies, 2 runs (58 atoms, 24 k-points): 24 s (bands at 59 k-points) and 33 s (bands at 113 k-points) on 16 vCPUs (Intel Xeon).", "r²SCAN+SOC single point with band energies (58 atoms, 24 k-points, with a search for the band edges over many further k-points): 26 s on 16 vCPUs (Intel Xeon).", "Together these used 41 vCPU-minutes.", "Of these, the runs added for a study of the band edges with spin–orbit coupling (methods run: r²SCAN, r²SCAN+SOC) used 31 vCPU-minutes.", "A calculation may also rest on runs that weren't added for it."]}}